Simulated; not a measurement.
{"formula": "CsKNa2Li12Si4O16", "space_group": "I4/m", "property": "electronic permittivity and Born charges", "method": {"name": "HSE06 perturbation theory, with the ions held, on the structure from r²SCAN", "program": "dft", "known_error": "In our tests of HSE06 on 19 crystals without moments, the electronic permittivity was typically 2% from the measured one, and at worst 35% too low."}, "notes": ["The indices and the reflectance, at normal incidence, hold well below the gap and above the vibrations, and the polarisability is by Clausius and Mossotti's relation. A single permittivity is a mean over directions, and the single index and the reflectance follow from the mean electronic permittivity. The principal indices are listed lowest first, and the birefringence is their spread.", "Tensors have x along a and y in the plane of a and b, and a Born tensor is that of the atom at its site's listed position, with a row for each direction of the field. An element's sites are numbered in the structure's order.", "The structure's stability wasn't tested in HSE06.", "The remaining notes are on the crystal's structure and ground state.", "The gap in r²SCAN is typically 20 to 30% too narrow, by our tests."], "structure": {"cell": {"a": 10.995, "c": 6.363}, "sites": [["Cs", "2a", 0, 0, 0], ["K", "2b", 0, 0, 0.5], ["Na", "4d", 0, 0.5, 0.25], ["Li", "8h", 0.0747, 0.289, 0], ["Li", "16i", 0.1135, 0.7572, 0.2585], ["Si", "8h", 0.2142, 0.5789, 0], ["O", "8h", 0.0979, 0.6716, 0], ["O", "8h", 0.1626, 0.4383, 0], ["O", "16i", 0.0956, 0.2058, 0.2846]], "relaxed_in": "r²SCAN", "starting_structure": "a calculated one from the Materials Project"}, "values": {"electronic_permittivity": 2.57, "refractive_index": 1.6, "principal_refractive_indices": [1.599, 1.607, 1.607], "birefringence": 0.008, "reflectance_below_the_gap": 0.054, "electronic_polarisability_Å3_per_formula_unit": 31.6, "electronic_permittivity_tensor": [[2.58, 0, 0], [0, 2.58, 0], [0, 0, 2.56]], "born_charges_e": [{"site": "Cs", "mean": 1.44, "tensor": [[1.41, -0.05, 0], [0.05, 1.41, 0], [0, 0, 1.49]]}, {"site": "K", "mean": 1.16, "tensor": [[1.22, -0.01, 0], [0.01, 1.22, 0], [0, 0, 1.05]]}, {"site": "Na", "mean": 1.08, "tensor": [[1.08, 0.02, 0], [-0.02, 1.08, 0], [0, 0, 1.08]]}, {"site": "Li1", "mean": 1.07, "tensor": [[1.06, 0.04, 0], [0.03, 1.02, 0], [0, 0, 1.12]]}, {"site": "Li2", "mean": 1.0, "tensor": [[1.04, 0.02, -0.12], [0.02, 1.02, 0.08], [-0.08, 0.09, 0.95]]}, {"site": "Si", "mean": 2.73, "tensor": [[2.71, 0.04, 0], [-0.06, 2.67, 0], [0, 0, 2.82]]}, {"site": "O1", "mean": -1.73, "tensor": [[-1.98, 0.41, 0], [0.47, -1.7, 0], [0, 0, -1.52]]}, {"site": "O2", "mean": -1.7, "tensor": [[-1.52, -0.32, 0], [-0.28, -2.11, 0], [0, 0, -1.46]]}, {"site": "O3", "mean": -1.78, "tensor": [[-1.54, 0.04, 0.06], [0.04, -1.79, -0.36], [0.05, -0.36, -2.02]]}]}, "ground_state": {"method": "r²SCAN", "program": "dft", "energy_above_hull_meV_per_atom": 0, "magnetic_order": "none"}, "run_times": {"this_property": ["HSE06 single point (36 atoms, 3×3×3 k-mesh): 25 s on 16 vCPUs (AMD EPYC).", "HSE06 DFPT permittivity and Born charges with their ground state (36 atoms, 3×3×3 k-mesh, further k-points of its own for the field's response): 66 s on 32 vCPUs (AMD EPYC).", "Together these used 42 vCPU-minutes."]}}